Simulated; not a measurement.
{"formula": "LiLa2Al3", "space_group": "R-3m", "property": "orbital make-up of the electronic states", "method": {"name": "r²SCAN, with Löwdin's projections of the states", "program": "our DFT code", "known_error": "In our tests on 61 crystals, our DFT code and VASP agreed within 0.05 eV on a centre and 1 point on a share nine times in ten, but another choice of orbitals often changes a share by 10 to 60% of itself, and typically moves a centre by 0.1 eV, or by 0.3 for an early metal's d and 0.7 for a metal's p."}, "notes": ["Our DFT code projects the states on free atoms' orbitals, made orthogonal by Löwdin's method, and our own script averages over energy, so counts and shares are approximate.", "A shell's centre is the mean energy of the middle 80% of its filled states, over all its element's atoms, and its marks are the means around their 10% and 90% points. Its count includes its share of the bonds, so a formally empty shell has one too.", "Energies are from the Fermi level, and states are counted down to −12 eV, or −17 for La 5d and Al 3p. A shell may have gaps between its marks, so its centre is a mean and needn't be a level. Weight in a distant band can pull a mark far out, and the centre too.", "Densities of states are of both spins, and are converged to about 5%, except beside narrow peaks and in dips. Those at the Fermi level are averaged over about 0.1 eV, so beside a steep edge they take in its tail.", "The rest of the states lies in shells that aren't named, such as most elements' outer s, or in no orbital, as between the atoms. Most metals' empty p shells aren't projected on, so their neighbours' counts and shares take in part of that weight.", "The d shell of La is wide enough to take in part of the neighbours' states, so its weight in the filled states and at the Fermi level can be too high.", "The f shell of La is empty in the free atom, so its count is mixed in from other states, and its weight in the filled states and at the Fermi level depends much on the projection."], "values": {"filled_shells": {"La 5d": {"electrons_per_atom": 2.4, "centre_eV": -1.7, "lower_mark_eV": -4.9, "upper_mark_eV": -0.3}, "La 4f": {"electrons_per_atom": 0.1, "centre_eV": -1.08, "lower_mark_eV": -3.4, "upper_mark_eV": -0.2}, "Al 3p": {"electrons_per_atom": 2.2, "centre_eV": -2.13, "lower_mark_eV": -5.6, "upper_mark_eV": -0.5}}, "states_at_the_fermi_level_per_eV_per_atom": 0.5, "mean_states_per_eV_per_atom_in_ranges_from_the_fermi_level": {"−1.5 to 0 eV": 0.65, "−0.3 to 0 eV": 0.56, "0 to 0.3 eV": 0.4, "0 to 1.5 eV": 0.72}, "shares_at_the_fermi_level_percent": {"La 5d": 47, "Al 3p": 34, "La 4f": 6, "the rest": 13}, "states_at_the_fermi_level_per_eV_per_atom_of_its_element": {"La 5d": 0.7, "La 4f": 0.088, "Al 3p": 0.34}}, "structure": {"cell": {"a": 5.794, "c": 14.043}, "sites": [["Li", "3a", 0, 0, 0], ["La", "6c", 0, 0, 0.3829], ["Al", "9d", 0.5, 0, 0.5]], "relaxed_in": "r²SCAN", "starting_structure": "a calculated one from the Alexandria database"}, "ground_state": {"method": "r²SCAN", "program": "our DFT code", "energy_above_hull_meV_per_atom": 8, "magnetic_order": "none"}, "notes_on_the_results": {"notes": ["Within 1.5 eV of the Fermi level the density of states, per eV and atom and averaged over about 0.1 eV, is highest (1.16) at +0.85 eV. Within 1.5 eV of the Fermi level it is lowest (0.36) at +0.20 eV."]}, "run_times": {"this_property": ["Our DFT code, r²SCAN single point with density of states (6 atoms, 8×8×8 k-mesh, 14×14×14 k-mesh for the density of states): 10 s on 16 vCPUs (Intel Xeon)."]}}